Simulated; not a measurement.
{"molecule": "CF3Br", "what": "The cross section and rate for the ionisation of bromotrifluoromethane by electrons, with its polarisability, in the gas", "formula": "CBrF3", "about": "Each species is calculated as one molecule in vacuum, in its lowest form found. Molecules are chosen to fill series, and some have never been made.", "series": ["The ions of the trifluoromethyl compounds CF3X, in the gas", "The ions of MF3Br, in the gas", "The ions of CBrX3, in the gas", "The ions of CF3X, in the gas", "The ions of CFₙBr, in the gas", "The ions of CF₄₋ₙBrₙ, in the gas"], "method": {"structure": "The lowest form found of the neutral, a singlet, from starts that the learned potential OrbMol-v2 proposed. It was relaxed in ωB97X-D3(BJ), in PySCF.", "cross_section": "The binary-encounter-Bethe (BEB) model of Kim and Rudd (Phys. Rev. A 50, 3954), a formula with no fitted constant, on the binding and kinetic energies of Hartree–Fock orbitals from PySCF 2.15.1. Those are in def2-TZVP. The level with the largest share (94%) of the orbital that ωB97X-D3(BJ)'s ion lacks is moved to ωB97M-V's vertical ionisation energy, as is any that lies above that, and the others keep Hartree–Fock's energies, which are often too deep. The rates depend strongly on those levels, so they're rougher than the peak. It's the total over all the ions that a collision gives, but leaves out excitation followed by autoionisation. Orbitals of like energies are listed together. Atoms beyond Ne have that basis uncontracted, and SBKJC core potentials, after Huo and Kim (Chem. Phys. Lett. 319, 576). Ionisation from those cores is left out.", "on_G₀W₀'s_levels": "The same sum, on ωB97X-D3(BJ)'s orbitals in that basis, with their binding energies from PySCF's G₀W₀ (density-fitted, by analytic continuation), and with no level moved. Each estimates a band of the photoelectron spectrum, without spin–orbit coupling, though beyond about 20 eV a real band often breaks up into satellites. Levels that DFT puts deeper than 40 eV only keep DFT's energies, and are marked so. A level's make-up is Löwdin's, in the free atoms' orbitals.", "dipole_and_polarisability": "ωB97M-V without its VV10 term, in PySCF, with all electrons in x2c-TZVPPall and diffuse functions. The polarisability is the electronic part alone, from the dipole in small static fields."}, "checks_against_measurements": ["On 13 measured peak cross sections of main-group molecules (etchants, CO2 and halides of Si, Ga, Ge and Sn), BEB on Hartree–Fock's levels is off by a mean of 1.54 Å² (20.6%), and it misses the limits that were set beforehand (20% in values, 50% in their differences, and 85% of those with the right sign). Its mean signed error is -9.8%, and its largest is 3.71 Å². Its differences between related molecules are 38% off, and 10 of the 11 that are clearly not zero have the right sign. On those 13, BEB on G₀W₀'s levels is off by 22.7%, and misses the limits too. On 7 more (alcohols, oxides of nitrogen and C2H2), which are too few to judge, the two are off by 12.5% and 20.6%, or 16.1% and 19.5% with a rough value for SiMe4.", "The rates, and the cross sections away from the peak, aren't checked.", "On 240 measured photoelectron bands up to 20 eV, of 50 small closed-shell molecules with no metal (matched in order), G₀W₀ is off by a mean of 0.24 eV (1.6%) and at most 1.0 eV, which passes the limit of 3% that was set beforehand. On 58 measured first bands of closed shells, many with heavy atoms, G₀W₀ is off by a mean of 0.15 eV (1.3%) and at most 0.5 eV, which passes the limit of 3% that was set beforehand. Radicals' aren't checked.", "On 16 measured polarisabilities (of hydrides, halides, three metallocenes and OsO4), ωB97M-V is off by a mean of 0.31 Å³ (3.6%), which passes the limit of 6% that was set beforehand, as do its trends. Its mean signed error is -2.2%, and its largest is 0.93 Å³. Its differences between related molecules are 11% off, and 23 of the 23 that are clearly not zero have the right sign."], "vertical_ionisation_energy_eV": {"ωB97M-V": 11.71, "PBE0-D3(BJ)": 11.69, "r²SCAN-D4": 11.64, "B2GP-PLYP-D3(BJ)": 11.77, "CCSD(T)": 11.83}, "Hartree–Fock_orbitals_[binding_eV,kinetic_eV,electrons]": [[12.4, 21.0, 4, "moved to the ionisation energy"], [15.1, 49.6, 2], [18.4, 95.1, 2], [18.9, 91.1, 4], [20.1, 85.0, 4], [22.2, 62.5, 2], [23.3, 76.0, 4], [26.4, 73.0, 2], [30.4, 26.4, 2], [45.4, 105.1, 4], [48.0, 91.1, 2], [314.9, 436.6, 2], [717.5, 1013.4, 6]], "BEB_cross_section_Å²": {"12 eV": 0.062, "15 eV": 0.74, "20 eV": 1.9, "30 eV": 4.15, "50 eV": 6.53, "70 eV": 7.39, "100 eV": 7.61, "200 eV": 6.61, "500 eV": 4.2, "1000 eV": 2.64}, "its_peak": {"eV": 95, "Å²": 7.62}, "BEB_rate_coefficient_for_Maxwellian_electrons_m³_per_s": {"kT = 2 eV": {"value": 9.7e-17, "with_the_methods'_highest_and_lowest_ionisation_energies": [9e-17, 1e-16]}, "kT = 3 eV": {"value": 9.5e-16, "with_the_methods'_highest_and_lowest_ionisation_energies": [9e-16, 9.8e-16]}, "kT = 5 eV": {"value": 7e-15, "with_the_methods'_highest_and_lowest_ionisation_energies": [6.8e-15, 7.2e-15]}, "kT = 10 eV": {"value": 4.2e-14, "with_the_methods'_highest_and_lowest_ionisation_energies": [4.1e-14, 4.2e-14]}}, "on_G₀W₀'s_levels": {"G₀W₀_levels_[binding_eV,kinetic_eV,electrons,make-up]": [[11.9, 23.3, 4, "94% Br 4p"], [14.2, 57.6, 2, "45% F 2p, 42% Br 4p"], [16.0, 97.0, 2, "100% F 2p"], [16.6, 90.5, 4, "97% F 2p"], [17.6, 85.4, 4, "99% F 2p"], [19.9, 55.5, 2, "53% F 2p"], [21.1, 77.8, 4, "74% F 2p"], [23.8, 79.3, 2, "56% F 2p"], [26.8, 23.3, 2, "67% Br 4s"], [39.1, 105.4, 4, "81% F 2s"], [40.5, 89.4, 2, "68% F 2s, 22% C 2s", "DFT's"], [288.1, 436.0, 2, "100% C 1s", "DFT's"], [675.6, 1012.8, 6, "100% F 1s", "DFT's"]], "BEB_cross_section_Å²": {"12 eV": 0.0176, "15 eV": 0.669, "20 eV": 2.05, "30 eV": 4.68, "50 eV": 7.34, "70 eV": 8.28, "100 eV": 8.51, "200 eV": 7.37, "500 eV": 4.67, "1000 eV": 2.93}, "its_peak": {"eV": 94, "Å²": 8.52}, "BEB_rate_coefficient_for_Maxwellian_electrons_m³_per_s": {"kT = 2 eV": 8.8e-17, "kT = 3 eV": 9.3e-16, "kT = 5 eV": 7.4e-15, "kT = 10 eV": 4.6e-14}, "agreement": "Its first level, at 11.91 eV, is within 1% of ωB97M-V's vertical ionisation energy without its spin–orbit shift. Its peak is 12% above that on Hartree–Fock's levels, and its rate at kT = 3 eV is 2% below theirs."}, "in_ωB97M-V": {"dipole_moment_D": 0.6, "mean_polarisability_Å³": 5.75}, "atoms_in_ωB97X-D3(BJ)_Å": "C 0.000 0.000 0.000; F -0.963 -0.049 -0.915; F -0.443 0.685 1.049; F 1.044 0.641 -0.515; Br 0.504 -1.778 0.530", "run_times": ["ωB97X-D3(BJ) relaxations of a neutral species, with its vibrations, and its single points in four functionals and with spin–orbit coupling, and its ions at that structure, its Hartree–Fock orbitals and its dipole in small fields, in PySCF (5 atoms): 251 s on 4 vCPUs (AMD EPYC).", "ωB97X-D3(BJ) single points of a neutral and its cation, with the neutral's Hartree–Fock orbitals and G0W0 levels, in PySCF (5 atoms): 43 s on 4 vCPUs (AMD EPYC)."]}